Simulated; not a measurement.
{"formula": "TiTaN", "space_group": "Pnma", "property": "relaxed structure and formation energy", "method": {"name": "r²SCAN", "program": "dft", "known_error": "On compounds other than oxides and halides in our tests, it missed measured formation enthalpies by 0.06 eV per atom and volumes by 1.6% on average. Its competing phases and elements may have used any of our builds. Put on one zero, their energies agreed within 0.13 meV per atom in nine of ten, but about one magnetic run in fifty ended in another state."}, "notes": ["A learned potential took the relaxation's first steps, and DFT finished it. No distortion of lower symmetry was looked for, except any that an order of spins or orbitals brings, so the crystal may be unstable against one.", "The values with spin–orbit coupling rest on a further run, with no atom moved. All the others leave it out.", "The hull is built from a list of measured and predicted phases of these elements, in the same method. Most of those were relaxed by a learned potential and then loosely by DFT, which in a few left the potential's cell as it was.", "In our tests the cohesive energies of 22 transition metals missed by 0.4 eV per atom on average, and a compound carries its elements' errors in proportion.", "The states at the Fermi level are averaged over about 0.1 eV.", "The formation energy is relative to ω-Ti (lower in r²SCAN than its usual form), bcc Ta and N₂ molecules.", "Our list of phases has no other structure of this formula, so none was compared."], "structure": {"cell": {"a": 11.651, "b": 4.411, "c": 2.98}, "sites": [["Ti", "4c", 0.1885, 0.25, 0.1232], ["Ta", "4c", 0.4399, 0.25, 0.1385], ["N", "4c", 0.309, 0.25, 0.6349]], "relaxed_in": "r²SCAN", "before_relaxation": {"source": "a calculated one from the Alexandria database", "space_group": "Pnma", "cell": {"a": 11.768, "b": 4.405, "c": 3.003}, "sites": [["Ti", "4c", 0.1902, 0.25, 0.1403], ["Ta", "4c", 0.4394, 0.25, 0.1521], ["N", "4c", 0.3099, 0.25, 0.6506]]}}, "values": {"formation_energy_eV_per_atom": -1.253, "energy_above_hull_meV_per_atom": 55, "cohesive_energy_eV_per_atom": 7.06, "band_gap_eV": 0.0, "states_at_fermi_level_per_eV_per_atom": 0.28, "unenhanced_sommerfeld_coefficient_mJ_per_K2_per_mol_of_atoms": 0.65, "density_g_per_cm3": 10.53, "volume_Å3_per_atom": 12.76, "magnetic_order": "none", "formation_energy_with_spin_orbit_eV_per_atom": -1.253, "band_gap_with_spin_orbit_eV": 0.0, "states_at_fermi_level_with_spin_orbit_per_eV_per_atom": 0.28, "dimensions_of_bonding": 3, "is_polar": false, "nearest_neighbours_Å": {"Ti–N": 2.02, "Ta–N": 2.13}, "neighbours": {"Ti": "4 N (1 at 2.02, 1 at 2.07 and 2 at 2.21 Å), 6 Ta at 2.93 to 3.08 Å and 6 Ti (2 at 2.98 and 4 at 3.02 Å)", "Ta": "2 N at 2.13 and 2.14 Å (89° apart), 6 Ta (2 at 2.74, 2 at 2.98 and 2 at 3.39 Å) and 6 Ti at 2.93 to 3.08 Å", "N": "4 Ti (1 at 2.02, 1 at 2.07 and 2 at 2.21 Å) and 2 Ta at 2.13 and 2.14 Å [NTi₄Ta₂ octahedron]"}, "lowest_mixture_of_other_formulas": [{"formula": "Ti6N5", "space_group": "C2/m", "share_of_atoms": 0.611, "formation_energy_eV_per_atom": -1.854, "structure_is_from": "Alexandria"}, {"formula": "Ta8N", "space_group": "I4/mmm", "share_of_atoms": 0.333, "formation_energy_eV_per_atom": -0.352, "structure_is_from": "our own calculations"}, {"formula": "Ta2N", "space_group": "P-31m", "share_of_atoms": 0.056, "formation_energy_eV_per_atom": -1.035, "structure_is_from": "the Materials Project"}], "energy_above_that_mixture_meV_per_atom": 55}, "notes_on_the_results": {"notes": ["Through its 4 N, Ti shares edges with 4 Ti, and corners with 4 Ti (Ti–N–Ti 93 to 178°). That count leaves out Ta.", "No lower state came from starting with parallel spins.", "Its electrons could fill whole bands, but these overlap the next by at least 0.78 eV."]}, "run_times": {"relaxation_and_ground_state": ["The learned potential PET-MAD, first guess at the structure, which DFT may not use (12 atoms): 10 s on 4 vCPUs (AMD EPYC).", "r²SCAN single point, 5 runs (12 atoms): from 12 s (192 k-points, light settings) to 26 s (192 k-points, spin-polarised, light settings) on 4 vCPUs (AMD EPYC), summing to 1.7 min.", "r²SCAN relaxation, 2 runs (12 atoms): 15 s (294 k-points, 7 steps) and 28 s (576 k-points, 5 steps) on 16 vCPUs (AMD EPYC).", "r²SCAN single point with band energies (12 atoms, 280 k-points, bands at 267 k-points): 12 s on 16 vCPUs (AMD EPYC).", "r²SCAN single point with density of states (12 atoms, 120 k-points, 960-point k-mesh for the density of states): 9 s on 16 vCPUs (AMD EPYC).", "r²SCAN+SOC single point with density of states (12 atoms, 120 k-points, 960-point k-mesh for the density of states): 24 s on 16 vCPUs (AMD EPYC).", "Together these used 31 vCPU-minutes."]}}